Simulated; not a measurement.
{"formula": "WMo3S8", "space_group": "P-6m2", "property": "barrier to an ion's migration", "of": {"ion": "S", "charge": -2, "mechanism": "interstitial", "path": "the easiest"}, "method": {"name": "a search for hops in the learned potential PET-MAD, which gave no path to be calculated in r²SCAN+rVV10", "program": "UPET 0.3.1 and ASE 3.30", "known_error": "For insulators' own interstitials we have compared only four barriers with measurements, and plain r²SCAN was 0.2 to 0.4 eV too low for F in three fluorites, and 0.06 for Ag in AgBr."}, "notes": ["Within one search, any second potential only recalculates the energies, with no atom moved, and its figures aren't given here.", "The values leave out spin–orbit coupling."], "caution": "The crystal's structure or ground state is in some doubt; see the notes after the results.", "structure": {"cell": {"a": 3.172, "c": 24.897}, "sites": [["W", "1a", 0, 0, 0], ["Mo", "1b", 0, 0, 0.5], ["Mo", "2h", "1/3", "2/3", 0.2503], ["S", "2g", 0, 0, 0.1878], ["S", "2g", 0, 0, 0.3128], ["S", "2h", "1/3", "2/3", 0.0627], ["S", "2h", "1/3", "2/3", 0.4375]], "relaxed_in": "r²SCAN+rVV10", "starting_structure": "a calculated one from the Alexandria database"}, "values": {"barrier_eV": null}, "ground_state": {"method": "r²SCAN+rVV10", "program": "dft", "energy_above_hull_meV_per_atom": 0, "magnetic_order": "none"}, "notes_on_the_results": {"notes": ["No barrier is given, since in the learned potential PET-MAD the atoms round the interstitial rearrange too far for it to be followed from site to site. That rests on structures that the potential relaxed and DFT didn't.", "The remaining notes are on the crystal's structure and ground state.", "The crystal's relaxation began in space group P3m1 with 12 atoms in the primitive cell, and ended within 0.03 Å of the higher symmetry of space group P-6m2.", "At its size, the gap in r²SCAN+rVV10 is typically 20 to 40% too narrow, by our tests, and can be under half the real one."]}, "run_times": {"this_property": ["The learned potential PET-MAD, relaxations and nudged elastic bands for an interstitial's hops, unfinished (109 atoms): 2.8 min on 16 vCPUs (Intel Xeon)."]}}